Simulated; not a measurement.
{"formula": "Rh2WO6", "space_group": "P4_2/mnm", "property": "band gap", "method": {"name": "HSE06, without phonons or spin–orbit coupling, but for the values that name the coupling", "program": "dft"}, "notes": ["HSE06's band edges were sought on its k-mesh, at points where the ground state's bands lie at or near their edges, and where its own levels pointed to a narrower gap. So a place that symmetry doesn't fix is usually taken from those bands, and is only rough.", "The change that spin–orbit coupling makes to the gap is from HSE06 made self-consistent with it.", "Coordinates of k are in the reciprocal axes of the conventional cell."], "caution": "The crystal's structure or ground state is in some doubt; see the notes after the results.", "structure": {"cell": {"a": 4.619, "c": 9.093}, "sites": [["Rh", "4e", 0, 0, 0.3318], ["W", "2a", 0, 0, 0], ["O", "4f", 0.2999, 0.2999, 0], ["O", "8j", 0.3041, 0.3041, 0.344]], "relaxed_in": "r²SCAN", "starting_structure": "a calculated one from the Materials Cloud three-dimensional crystals database, as copied in the data set Massive Atomic Diversity"}, "values": {"band_gap_eV": 1.23, "gap_type": "indirect", "valence_top_at": "near k = (0.26, 0.26, 0)", "conduction_bottom_at": "Γ", "least_direct_gap_eV": 1.35, "least_direct_gap_at": "Γ", "band_gap_with_spin_orbit_eV": 1.21, "least_direct_gap_with_spin_orbit_eV": 1.3}, "ground_state": {"method": "r²SCAN", "program": "dft", "energy_above_hull_meV_per_atom": 0, "band_gap_eV": 0.0, "band_gap_with_spin_orbit_eV": 0.0, "magnetic_order": "none"}, "notes_on_the_results": {"notes": ["The structure was relaxed as a metal's, since r²SCAN leaves it no gap.", "The remaining notes are on the crystal's structure and ground state.", "The ground state's bands, in r²SCAN, touch or overlap only slightly, and that functional can close a real gap."], "on_the_method": {"known_error": "In our tests on 13 compounds of Ru, Rh or Os without moments, to which it gave under 2.3 eV, HSE06's gap was always wider than the measured one, by 0.35 eV on average."}}, "run_times": {"this_property": ["HSE06 single point with band energies (18 atoms, 72 k-points, bands at 1 k-point): 19 s on 16 vCPUs (AMD EPYC).", "HSE06+SOC single point with band energies (18 atoms, 72 k-points, bands at 1 k-point): 92 s on 32 vCPUs (AMD EPYC).", "Together these used 54 vCPU-minutes."]}}